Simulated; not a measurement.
{"formula": "Ba2Rh3", "space_group": "Cmce", "property": "Bader charges", "method": {"name": "r²SCAN, with Bader's analysis of the density", "program": "our DFT code", "known_error": "In our tests on over 100 crystals, our DFT code's and VASP's mean charges of an element differed by 0.01 e in the median, and by about 0.3 e at most, in perchlorates, where our DFT code's match a calculation with all the electrons."}, "notes": ["Sites are numbered by element in the order of the structure's list, and are given only where an element's atoms differ by 0.05 e or more.", "A Bader charge is not an oxidation state: in a salt it's usually smaller, and in an alloy it also counts how the atoms share the space.", "Our own script averages the atoms' charges, and gives any maximum of the density on a bond between two like atoms of a non-metal or metalloid to those atoms.", "Electrons between the atoms, as in an electride, count as an atom's unless the density has a maximum there."], "values": {"mean_charges_e": {"Ba": 1.13, "Rh": -0.75}, "charges_of_unlike_sites_e": {"Rh1": -0.7, "Rh2": -0.78}, "mean_basin_volumes_Å3": {"Ba": 25.9, "Rh": 23.4}}, "structure": {"cell": {"a": 5.433, "b": 11.072, "c": 8.116}, "sites": [["Ba", "8f", 0, 0.1563, 0.4061], ["Rh", "4a", 0, 0, 0], ["Rh", "8e", 0.25, 0.4223, 0.25]], "relaxed_in": "r²SCAN", "starting_structure": "a calculated one from the Open Quantum Materials Database"}, "ground_state": {"method": "r²SCAN", "program": "our DFT code", "energy_above_hull_meV_per_atom": 3, "magnetic_order": "none"}, "run_times": {"this_property": ["Our DFT code, r²SCAN single point with Bader charges (10 atoms, 400 k-points): 36 s on 4 vCPUs (AMD EPYC)."]}}